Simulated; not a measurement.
{"formula": "YIrB4", "space_group": "Pbam", "property": "plasma frequency and Fermi velocity", "method": {"name": "r²SCAN", "program": "The DFT code and BoltzTraP2 26.3.1", "known_error": "In our tests on 28 metals, its plasma frequencies missed the measured ones by 13% in the median and were mostly too high, most of all in the magnets Fe and FeSn, at 1.7 and 2.6 times the measured."}, "notes": ["BoltzTraP2 interpolated the bands from 390 irreducible k-points. The sums over the Fermi surface are at 300 K, without spin–orbit coupling. The plasma frequency is Drude's, unscreened. All electrons are taken to have one mean free path λ, which isn't calculated. Correlations that make electrons heavier are left out."], "values": {"plasma_frequency_eV": 3.12, "rms_fermi_velocity_1e5_m_per_s": 4.7, "resistivity_times_mean_free_path_1e-16_ohm_m2": 24.9, "lowest_plasma_frequency_eV": 2.4, "highest_plasma_frequency_eV": 3.45, "resistivity_times_mean_free_path_along_best_axis_1e-16_ohm_m2": 21.6, "resistivity_times_mean_free_path_along_worst_axis_1e-16_ohm_m2": 35.2}, "structure": {"cell": {"a": 5.964, "b": 11.581, "c": 3.563}, "sites": [["Y", "4g", 0.1316, 0.1487, 0], ["Ir", "4g", 0.1447, 0.4032, 0], ["B", "4h", 0.0243, 0.6916, 0.5], ["B", "4h", 0.1121, 0.5463, 0.5], ["B", "4h", 0.137, 0.9694, 0.5], ["B", "4h", 0.2094, 0.8126, 0.5]], "relaxed_in": "r²SCAN", "starting_structure": "a calculated one from the Alexandria database"}, "ground_state": {"method": "r²SCAN", "program": "dft", "energy_above_hull_meV_per_atom": 53, "magnetic_order": "none"}, "notes_on_the_results": {"notes": ["The plasma frequency is 3.45 eV along a, 3.41 along b and 2.40 along c, with a root mean square of 3.12. On their own k-mesh, these sums have 0.17 states per eV and atom at the Fermi level.", "The resistivity times λ is 21.6 × 10⁻¹⁶ Ω m² along b, 22.0 along a and 35.2 along c, with a harmonic mean of 24.9.", "The remaining notes are on the crystal's structure and ground state.", "The crystal lies 53 meV per atom above another structure of this formula, one built by analogy with a form of YNiB₄, in space group I4/mmm."]}, "run_times": {"this_property": ["r²SCAN single point with band energies, 5 runs (24 atoms, 210 k-points): from 10 s (bands at 66 k-points) to 28 s (bands at 320 k-points) on 16 vCPUs (AMD EPYC), summing to 88 s.", "BoltzTraP2, band interpolation and Boltzmann transport, 3 runs (24 atoms, 6 bands): from 4 s (66 irreducible k-points) to 5 s (390 irreducible k-points) on 4 vCPUs (AMD EPYC), summing to 13 s.", "Together these used 24 vCPU-minutes."]}}